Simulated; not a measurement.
{"reaction": "[SiO(OH)₃]⁻ + C₂H₂O₄ ⇌ [Si(C₂O₄)(OH)₃]⁻ + H₂O", "what": "Exchange of hydroxide, oxide or water for C₂H₂O₄, to give Si(IV) with 1 × oxalate, at a net charge of −1", "ligand": {"name": "oxalate", "as_a_neutral_molecule": "C₂H₂O₄", "SMILES_without_its_movable_protons,_and_with_its_donors_numbered": "[O-:1]C(=[O:2])C([O-:3])=[O:4]"}, "about": "An equilibrium in water at 25 °C and infinite dilution, of the sort that decides what wet etches, cleans and polishes dissolve and keep in solution. A complex here has one central atom, and is given in its lowest form found, with whatever number of bound waters that has. Ions and ligands are crossed to fill series, so many of these species would really precipitate, polymerise or react further, or form too slowly to be seen, and none of that is considered.", "series": ["Exchange of hydroxide, oxide or water for C₂H₂O₄, to give M(IV) with 1 × oxalate, at a net charge of −1", "Exchange of hydroxide, oxide or water for L, with a charge of 0, to give Si(IV) with 1 × L, at a net charge of −1", "Exchange of hydroxide, oxide or water for C₂H₂O₄, to give Si(IV) with n × oxalate, at a net charge of −1", "Exchange of hydroxide, oxide or water for C₂H₂O₄, to give Si(IV) with 1 × oxalate, at a net charge of q"], "method": {"solvent": "There are two models of the water, both inside a continuum. The fuller one gives each solute 12 explicit outer waters, beyond any that are bound to its centre. The other has no outer waters. The continuum has no hydrogen bonds, and hydrates small or highly charged ions too weakly, so without outer waters a reaction that neutralises charge is often too favourable by many powers of ten.", "structures": "The learned potential OrbMol-v2, with a cheap continuum and corrections from DFT, searched the number of bound waters, the donors, the protons' places, the shape and the conformation. The lowest forms were then relaxed in B3LYP-D4 by PySCF, in C-PCM water with SMD's radii, with def2-SVP on H to F, def2-TZVP on heavier atoms (less the main groups' f functions), and diffuse functions on N, chalcogens and halogens. They were ranked by their free energy in ωB97M-V, the main method, less 8 kJ/mol for each bound water, which is our estimate of its gain from outer waters. The lowest was given outer waters, as were any close second and any likely form with one or two more bound waters, which may last only among outer ones. The lowest of those was then taken, by that method and the potential's vibrations, or by DFT's own where those were in doubt. It's used in every method. The model with no outer waters uses the form from which that cluster was begun, which needn't be its own lowest. Except under its clusters, a species is described below as it is with no outer waters.", "outer_waters": "The learned potential searched about 250 arrangements of the outer waters on that form, and B3LYP-D4 relaxed the whole of the likeliest cluster in which the solute keeps its protons and ligands. Its vibrations are from one-sided differences of DFT's forces, less the potential's estimate of their anharmonic error. A solute X has the chemical potential of X(H₂O)₁₂, less that of (H₂O)₁₂ at a twelfth of the liquid's concentration. One minimum so stands for the liquid's many arrangements. Bound waters may come off as it relaxes, which leaves more than 12 outer ones, and those further ones are subtracted at water's own chemical potential. The solute's conformation isn't searched again among the waters, so it may keep an inner hydrogen bond that they would really open. A free ligand, or an ion with only water's ligands, usually has the mean of two or three independent searches. Any CCSD(T) value with outer waters is ωB97M-V's, plus what CCSD(T) changes in the reaction without them, in which each proton is for this counted as H₃O⁺ less H₂O. There is none if a species has another form among the waters.", "free_energies": "All methods share the terms for nuclear motion: a rigid rotor with B3LYP-D4's unscaled harmonic vibrations, from differences of its forces, with Grimme's free-rotor entropy for modes under about 100 cm⁻¹. Small imaginary wavenumbers, which waters' nearly free turns often give, count as real. The terms include the spin's multiplicity and the symmetry number, which for a complex and its clusters is that of its donors on the nearest ideal polyhedron, halved if it's chiral and its ligand isn't. A linear complex has the whole molecule's, if that is larger. Other forms, conformers and orbital degeneracy aren't counted. Solutes are at 1 mol/L, and water is the pure liquid.", "energies": "Final energies are single points by PySCF, in the def2-TZVPD basis with density fitting, in SMD's continuum of water at 25 °C, with SMD18's radii for Br and I and at least 2 Å for each metal. Elements past Kr have def2's scalar-relativistic core potentials, and there is no other relativity, no spin–orbit coupling and no counterpoise correction. The second continuum is C-PCM, with 1.2 times the van der Waals radii (1.32 Å for H, and at least 2.4 Å for metals) and no surface tensions. The values in a vacuum are on the same structures. There most ions with two or more negative charges don't bind their last electrons, which only the basis holds in. CCSD(T) is a composite estimate of its basis limit in a vacuum, with ωB97M-V's solvation energy added: Hartree–Fock in quadruple zeta, MP2's correlation extrapolated from triple and quadruple zeta (both by PySCF), and Psi4's DLPNO-CCSD(T) less its local MP2 in triple zeta, with its normal cut-offs, but for a tight one on pairs and looser ones on triples. The bases are jun-cc-pV(n+d)Z for H, B to F and Al to Cl, cc-pwCVnZ for the d block, and aug-cc-pwCVnZ less its highest diffuse shell for the heavier p block, with core potentials from Cu on. The d block's outer cores and the heavier p block's d shells are correlated, and other cores are frozen. On 14 small reactions of ours, the local approximation was 0.014 eV (0.6% of their mean size) from canonical CCSD(T) on average, and at most 0.04 eV (3%), and bound every complex a little too weakly.", "water": "With outer waters, a water molecule's chemical potential is the step from (H₂O)₁₂ to (H₂O)₁₃, by the means of about 16 searches of each. Without them, it's that of one molecule in the continuum, at 55.34 mol/L.", "properties": "Charges, spins and Wiberg's bond orders are of ωB97M-V's orbitals in SMD, in intrinsic atomic orbitals that are built on the free atoms' Hartree–Fock orbitals. The frontier levels are that calculation's too, where the lowest empty one is often a diffuse state, and the dipole is about the centre of mass.", "tests": "Of 464 species that were searched again with twice the starts, 13 came out over 14 kJ/mol lower with outer waters, which is 2.5 powers of ten in a constant, and 13 as much higher. The largest fall was 25 kJ/mol. Of 925 searches of outer waters on ions that had several, 1 ended over 25 kJ/mol above their middle one, or the lower of two. Such a stray is left out, but wouldn't be noticed in a complex with a ligand, which nearly always has only one. In 189 reactions with no outer waters, ωB97M-V/def2-QZVPPD was 2.9 kJ/mol from the main method on average (4.2% of their free energies' mean size). In 189 reactions with no outer waters, ωB97M-V by Psi4 was 0.9 kJ/mol from the main method on average (1.3% of their free energies' mean size).", "runs": "The runs below include those on rival forms, whose warnings needn't apply to the forms that are used."}, "results": [{"model": "with 12 outer waters", "equation": "[SiO(OH)₃]⁻ + C₂H₂O₄ ⇌ [Si(C₂O₄)(OH)₃]⁻ + H₂O", "known_error": "We found too few measured constants of this sort to check it. As a rough guide, this is the check of our binding constants. Against 553 binding constants that were measured, or follow from measured constants, ωB97M-V's values with 12 outer waters were 2.5 powers of ten off on average (50% of their mean size), with a mean error of +1.8.", "scatter": "Independent searches of one solute's outer waters scatter by about 6 kJ/mol, which here is a standard deviation of about 1.4 in the value.", "log₁₀ K of exchange": {"ωB97M-V": 5.0, "PBE0-D3(BJ)": 2.6, "r²SCAN-D4": 1.9, "CCSD(T)": 5.2}, "agreement": "The 4 methods agree in sign, and span 3.3, or 66% of ωB97M-V's value. They share the structures and the model of the water, whose errors aren't in that spread."}, {"model": "with no outer waters", "equation": "[SiO(OH)₃]⁻ + C₂H₂O₄ ⇌ [Si(C₂O₄)(OH)₃]⁻ + H₂O", "known_error": "We found too few measured constants of this sort to check it. As a rough guide, this is the check of our binding constants. Against 553 binding constants that were measured, or follow from measured constants, ωB97M-V's values with no outer waters were 9.3 powers of ten off on average (185% of their mean size), with a mean error of +9.3.", "log₁₀ K of exchange": {"ωB97M-V": 12.3, "PBE0-D3(BJ)": 12.4, "r²SCAN-D4": 12.2, "LC-ωPBE-D3(BJ)": 12.9, "CCSD(T)": 12.5}, "agreement": "The 5 methods agree in sign, and span 0.7, or 6% of ωB97M-V's value. They share the structures and the model of the water, whose errors aren't in that spread.", "in_another_continuum": {"ωB97M-V in C-PCM": 15.6}}], "free_energy's_parts_kJ_per_mol": {"ωB97M-V energy in a vacuum": -182.9, "ωB97M-V SMD solvation": 88.6, "B3LYP-D4 nuclear motion, with spin and symmetry": 23.8, "total with no outer waters": -70.5, "ωB97M-V change to the model with outer waters": 41.7, "total with 12 outer waters": -28.8}, "second_search": {"about": "The species were searched again, with twice the starts and other random numbers, and their outer waters once more. The record's other values are the first search's.", "equation": "[SiO(OH)₃]⁻ + C₂H₂O₄ ⇌ [Si(C₂O₄)(OH)₃]⁻ + H₂O", "ωB97M-V's log₁₀ K of exchange": {"with 12 outer waters": 5.6, "with no outer waters": 12.4}, "ωB97M-V_free_energy_above_the_first_search's_form_with_no_outer_waters_kJ_per_mol": {"[SiO(OH)₃]⁻": 0.8, "C₂H₂O₄": -0.1, "[Si(C₂O₄)(OH)₃]⁻": 0.2}}, "species": [{"species": "[SiO(OH)₃]⁻", "spin": "singlet", "coordination_number": 4, "shape": "tetrahedral", "bonds_to_the_centre": [{"donor": "O", "B3LYP-D4_lengths_Å": [1.571], "ωB97M-V_bond_orders": [1.11]}, {"donor": "OH", "B3LYP-D4_lengths_Å": [1.67, 1.67, 1.68], "ωB97M-V_bond_orders": [0.67, 0.67, 0.66]}], "ωB97M-V_charges_e": {"Si": 1.86, "OH, on average": -0.54, "O": -1.24}, "most_positive_proton": {"on": "O", "ωB97M-V_charge_e": 0.41, "B3LYP-D4_bond_length_Å": 0.968}, "ωB97M-V_levels_eV": {"highest filled": -9.656, "lowest empty": 0.748}, "ωB97M-V_dipole_D": 3.57, "ωB97M-V_SMD_solvation_energy_kJ_per_mol": -329.1, "CCSD_T1_diagnostic": 0.0133, "B3LYP-D4_zero_point_energy_kJ_per_mol": 117.5, "symmetry_number": 3, "searched": {"relaxations by the learned potential": 264, "constitutions ranked by DFT": 7, "forms that DFT began to relax": 6}, "other_forms": [{"form": "[Si(OH)₅]⁻", "spin": "singlet", "shape": "trigonal bipyramidal", "donors": {"OH": 5}, "free_energy_above_it_with_no_outer_waters_kJ_per_mol": {"ωB97M-V": 16.2, "PBE0-D3(BJ)": 18.6, "r²SCAN-D4": 14.7, "LC-ωPBE-D3(BJ)": 17.8}}], "forms_compared_with_outer_waters": {"about": "Each is from its own search, and as DFT left it. Their free energies are by ωB97M-V and the learned potential's vibrations, and are unsure by about 10 kJ/mol. ", "forms": [{"form": "[SiO(OH)₃]⁻", "spin": "singlet", "shape": "tetrahedral", "donors": {"OH": 3, "O": 1}, "free_energy_kJ_per_mol": 0}, {"form": "[Si(OH)₅]⁻", "spin": "singlet", "shape": "trigonal bipyramidal", "donors": {"OH": 5}, "free_energy_kJ_per_mol": 39}]}, "its_clusters_with_outer_waters": [{"hydrogen_bonds_given_to_the_outer_waters": 3, "hydrogen_bonds_taken_from_them": 6, "ωB97M-V_charge_on_them_e": -0.25, "B3LYP-D4_bonds_to_the_centre_Å": {"O": [1.594], "OH": [1.651, 1.658, 1.659]}, "ωB97M-V_chemical_potential_less_that_with_no_outer_waters_kJ_per_mol": -25.1}, {"hydrogen_bonds_given_to_the_outer_waters": 3, "hydrogen_bonds_taken_from_them": 6, "ωB97M-V_charge_on_them_e": -0.25, "B3LYP-D4_bonds_to_the_centre_Å": {"O": [1.597], "OH": [1.651, 1.655, 1.659]}, "ωB97M-V_chemical_potential_less_that_with_no_outer_waters_kJ_per_mol": -25.3}]}, {"species": "C₂H₂O₄", "spin": "singlet", "the_ligands'_movable_protons_are_on": {"carboxyl O": 2}, "most_positive_proton": {"on": "O", "ωB97M-V_charge_e": 0.444, "B3LYP-D4_bond_length_Å": 0.978}, "ωB97M-V_most_negative_donor's_charge_e": -0.55, "ωB97M-V_levels_eV": {"highest filled": -10.83, "lowest empty": 0.26}, "ωB97M-V_dipole_D": 4.28, "ωB97M-V_SMD_solvation_energy_kJ_per_mol": -45.9, "CCSD_T1_diagnostic": 0.0162, "B3LYP-D4_zero_point_energy_kJ_per_mol": 126.8, "symmetry_number": 1, "searched": {"relaxations by the learned potential": 176, "constitutions ranked by DFT": 1, "forms that DFT began to relax": 4}, "its_clusters_with_outer_waters": [{"hydrogen_bonds_given_to_the_outer_waters": 2, "hydrogen_bonds_taken_from_them": 3, "ωB97M-V_charge_on_them_e": 0.19, "ωB97M-V_chemical_potential_less_that_with_no_outer_waters_kJ_per_mol": -1.9}, {"hydrogen_bonds_given_to_the_outer_waters": 2, "hydrogen_bonds_taken_from_them": 2, "ωB97M-V_charge_on_them_e": 0.16, "ωB97M-V_chemical_potential_less_that_with_no_outer_waters_kJ_per_mol": -6.9}, {"hydrogen_bonds_given_to_the_outer_waters": 2, "hydrogen_bonds_taken_from_them": 4, "ωB97M-V_charge_on_them_e": 0.23, "ωB97M-V_chemical_potential_less_that_with_no_outer_waters_kJ_per_mol": -8.8}]}, {"species": "[Si(C₂O₄)(OH)₃]⁻", "spin": "singlet", "coordination_number": 5, "shape": "trigonal bipyramidal", "opposite_each_other": ["OH and carboxyl O of C₂O₄"], "bonds_to_the_centre": [{"donor": "carboxyl O of C₂O₄", "B3LYP-D4_lengths_Å": [1.761, 1.89], "ωB97M-V_bond_orders": [0.53, 0.4]}, {"donor": "OH", "B3LYP-D4_lengths_Å": [1.661, 1.664, 1.704], "ωB97M-V_bond_orders": [0.72, 0.72, 0.64]}], "ωB97M-V_charges_e": {"Si": 1.9, "C₂O₄": -1.33, "OH, on average": -0.52}, "most_positive_proton": {"on": "O", "ωB97M-V_charge_e": 0.411, "B3LYP-D4_bond_length_Å": 0.969}, "ωB97M-V_levels_eV": {"highest filled": -10.278, "lowest empty": 0.764}, "ωB97M-V_dipole_D": 8.38, "ωB97M-V_SMD_solvation_energy_kJ_per_mol": -255.7, "CCSD_T1_diagnostic": 0.0151, "B3LYP-D4_zero_point_energy_kJ_per_mol": 187.5, "symmetry_number": 1, "searched": {"relaxations by the learned potential": 660, "constitutions ranked by DFT": 32, "forms that DFT began to relax": 13}, "B3LYP-D4_harmonic_wavenumbers_cm⁻¹": "70 87 158 196 267 280 319 352 367 379 402 429 443 484 488 620 636 706 753 827 846 863 888 933 945 959 1268 1394 1749 1795 3804 3808 3822", "B3LYP-D4_atoms_Å": "Si 0.000 0.000 0.000; O -0.488 1.789 -0.367; C -1.602 2.193 0.137; O -2.099 3.305 0.041; C -2.276 1.042 0.921; O -1.537 -0.044 0.860; O -3.335 1.133 1.504; O 0.056 -0.187 -1.649; O 1.273 0.646 0.856; O 0.275 -1.651 0.320; H 1.859 -0.024 1.237; H 0.256 -1.095 -1.922; H 0.155 -1.936 1.236", "its_clusters_with_outer_waters": [{"hydrogen_bonds_given_to_the_outer_waters": 3, "hydrogen_bonds_taken_from_them": 6, "ωB97M-V_charge_on_them_e": -0.14, "B3LYP-D4_bonds_to_the_centre_Å": {"carboxyl O of C₂O₄": [1.76, 1.884], "OH": [1.652, 1.655, 1.717]}, "ωB97M-V_chemical_potential_less_that_with_no_outer_waters_kJ_per_mol": 1.6}], "the_first_cluster's_B3LYP-D4_atoms_Å": "Si 0.000 0.000 0.000; O -0.365 1.820 -0.321; C -1.324 2.337 0.361; O -1.668 3.513 0.374; C -1.994 1.255 1.233; O -1.442 0.089 1.005; O -2.867 1.455 2.053; O -0.015 -0.171 -1.643; O 1.375 0.485 0.783; O 0.079 -1.684 0.325; H 1.906 -0.221 1.232; H 0.179 -1.065 -2.022; H 0.018 -1.914 1.283; O 0.781 4.950 -0.061; H -0.114 4.557 -0.007; H 1.373 4.249 0.305; O -1.737 -0.413 4.156; H -2.272 0.096 3.519; H -2.381 -0.830 4.747; O 2.293 -3.044 -0.426; H 2.165 -3.972 -0.178; H 1.458 -2.586 -0.148; O 0.924 7.214 1.485; H 1.236 7.910 0.888; H 0.875 6.403 0.920; O 2.446 2.991 0.972; H 2.038 2.092 0.911; H 2.589 3.135 1.919; O -3.648 1.151 -1.281; H -3.698 0.191 -1.082; H -2.969 1.228 -1.987; O -3.931 -1.578 -0.646; H -3.147 -2.159 -0.796; H -4.075 -1.606 0.312; O -1.693 -3.170 -1.061; H -1.805 -4.048 -0.665; H -1.061 -2.687 -0.464; O 0.513 -2.630 -2.758; H 1.250 -2.903 -2.178; H -0.277 -3.036 -2.342; O 2.719 -1.508 2.107; H 1.905 -1.801 2.570; H 2.809 -2.134 1.362; O -1.619 1.367 -3.220; H -1.824 0.852 -4.015; H -0.987 0.807 -2.707; O 0.095 -2.146 3.030; H -0.571 -1.544 3.446; H -0.133 -3.037 3.333"}], "run_times": ["a search by a learned potential (OrbMol-v2, with a cheap continuum), with single points by B3LYP-D4 in C-PCM water in PySCF, 3 runs (3 to 11 atoms): 18 to 79 s each on 8 vCPUs (AMD EPYC).", "relaxation of the likeliest forms by B3LYP-D4 in C-PCM water, in PySCF, 5 runs (3 to 11 atoms): 17 to 200 s each on 4 vCPUs (AMD EPYC, Intel Xeon).", "a search by a learned potential (OrbMol-v2, with a cheap continuum), with single points and forces by B3LYP-D4 in C-PCM water in PySCF (14 atoms): 115 s on 8 vCPUs (AMD EPYC).", "vibrations by B3LYP-D4 in C-PCM water, in PySCF, 7 runs (3 to 11 atoms): 5 to 208 s each on 4 vCPUs (AMD EPYC, Intel Xeon).", "def2-TZVPD single points in PySCF, in four functionals in SMD water, and in ωB97M-V also in C-PCM and a vacuum, 22 runs (3 to 16 atoms): 11 to 403 s each on 4 vCPUs (AMD EPYC, Intel Xeon).", "a search for forms with more bound waters by a learned potential (OrbMol-v2, with a cheap continuum), with single points by B3LYP-D4 in C-PCM water in PySCF, 4 runs (14 to 16 atoms): 29 to 35 s each on 8 vCPUs (AMD EPYC, Intel Xeon).", "a search of outer waters by a learned potential (OrbMol-v2, with a cheap continuum), 12 runs (44 to 49 atoms): 429 to 1,051 s each on 32 vCPUs (AMD EPYC, Intel Xeon).", "relaxation with outer waters by B3LYP-D4 in C-PCM water, in PySCF, 12 runs (44 to 49 atoms): 292 to 1,184 s each on 16 vCPUs (AMD EPYC, Intel Xeon).", "def2-TZVPD single points in PySCF, in three functionals in SMD water, 12 runs (44 to 49 atoms): 506 to 969 s each on 16 vCPUs (AMD EPYC, Intel Xeon).", "vibrations with outer waters by B3LYP-D4 in C-PCM water, in PySCF, 11 runs (44 to 49 atoms): 1,124 to 1,841 s each on 32 vCPUs (AMD EPYC, Intel Xeon).", "a search by a learned potential (OrbMol-v2, with a cheap continuum), with single points by B3LYP-D4 in C-PCM water in PySCF, 4 runs (8 to 19 atoms): 56 to 334 s each on 16 vCPUs (AMD EPYC, Intel Xeon).", "relaxation of the likeliest forms by B3LYP-D4 in C-PCM water, in PySCF, 5 runs (16 atoms): 35 to 504 s each on 8 vCPUs (AMD EPYC, Intel Xeon).", "a search by a learned potential (OrbMol-v2, with a cheap continuum), with single points and forces by B3LYP-D4 in C-PCM water in PySCF, 5 runs (14 to 19 atoms): 112 to 354 s each on 16 vCPUs (AMD EPYC, Intel Xeon).", "vibrations by B3LYP-D4 in C-PCM water, in PySCF, 2 runs (13 atoms): 116 to 126 s each on 16 vCPUs (AMD EPYC, Intel Xeon)."]}